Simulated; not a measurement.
{"formula": "Sc3O", "space_group": "P6_322", "property": "phonon spectrum", "method": {"name": "harmonic phonons by finite displacements in r²SCAN", "program": "Our DFT code for the forces and phonopy 4.13 for the interpolation, with our own scripts for the force constants and sums", "known_error": "In our tests of r²SCAN, 11 of 136 crystals with a measured structure had an imaginary mode, and in 7 crystals whose lowest mode was at 20i to 73i cm⁻¹, VASP's lay within 9 cm⁻¹ of it."}, "notes": ["The force constants are from frozen waves at 4 distinct wavevectors, on a superlattice that is at least 10 Å across.", "Its magnetic state has less symmetry than its space group, as has any distortion that comes with it, which can split modes, and where it makes two kinds of one named point, the softer is listed.", "The electrons are smeared by 0.15 eV, which weakens any anomaly that comes from the Fermi surface.", "The zone's boundary is listed only where a wave doubles the cell.", "The k-points can move a metal's low modes far: in our tests a denser mesh raised one by half in one metal, and made a large imaginary one real in another.", "The spectrum is that of this magnetic state, and weak moments that the real metal lacks could hide an instability.", "A negative frequency is an imaginary one.", "The remaining notes are on the crystal's structure and ground state.", "r²SCAN can give a metal moments that are too large, or that the real one lacks, and can choose the wrong order."], "caution": "Some of these results are doubtful; see the notes after them.", "structure": {"cell": {"a": 5.584, "c": 5.264}, "sites": [["Sc", "6g", 0.3489, 0, 0], ["O", "2c", "1/3", "2/3", 0.25]], "relaxed_in": "r²SCAN", "starting_structure": "a calculated one, made by putting other elements into a structure from the Materials Project or the Crystallography Open Database and relaxing it with the learned potential PET-OMat"}, "values": {"has_imaginary_modes": true, "most_imaginary_frequency_cm-1": -141, "most_imaginary_at": "A", "highest_frequency_cm-1": 374, "optical_frequencies_at_gamma_cm-1": [136, 136, 160, 160, 171, 171, 191, 191, 214, 223, 223, 236, 244, 274, 331, 331, 344, 351, 355, 355, 366], "frequencies_at_zone_boundary_cm-1": {"A": [-141, -141, 102, 102, 114, 126, 126, 174, 174, 179, 179, 191, 198, 198, 222, 234, 286, 297, 318, 332, 332, 342, 354, 354], "L": [-126, -91, -60, 124, 131, 157, 159, 167, 173, 187, 192, 198, 202, 208, 235, 237, 261, 272, 322, 332, 342, 350, 353, 364], "M": [99, 105, 125, 140, 148, 160, 173, 189, 197, 198, 219, 224, 224, 228, 242, 252, 254, 282, 310, 319, 331, 346, 360, 370]}, "dispersion_cm-1": {"(ζ, 0, 0)": {"ζ = 0": [0, 0, 0, 136, 136, 160, 160, 171, 171, 191, 191, 214, 223, 223, 236, 244, 274, 331, 331, 344, 351, 355, 355, 366], "ζ = 1/24*": [-2, 16, 19, 136, 137, 160, 161, 171, 171, 190, 191, 214, 223, 223, 237, 244, 273, 330, 330, 343, 351, 355, 355, 366], "ζ = 1/8*": [27, 37, 57, 137, 141, 163, 166, 172, 175, 181, 190, 215, 224, 226, 237, 243, 272, 328, 329, 339, 351, 352, 355, 366], "ζ = 1/4*": [60, 67, 106, 139, 151, 157, 171, 179, 181, 183, 195, 214, 225, 231, 239, 242, 266, 321, 324, 325, 343, 349, 358, 367], "ζ = 3/8*": [88, 90, 135, 137, 143, 160, 172, 185, 190, 193, 214, 218, 226, 230, 239, 244, 257, 302, 314, 320, 335, 347, 360, 369], "ζ = 1/2": [99, 105, 125, 140, 148, 160, 173, 189, 197, 198, 219, 224, 224, 228, 242, 252, 254, 282, 310, 319, 331, 346, 360, 370]}, "(ζ, ζ, 0)": {"ζ = 0": [0, 0, 0, 136, 136, 160, 160, 171, 171, 191, 191, 214, 223, 223, 236, 244, 274, 331, 331, 344, 351, 355, 355, 366], "ζ = 1/6*": [69, 73, 118, 144, 150, 153, 171, 182, 183, 192, 196, 214, 226, 231, 240, 242, 263, 318, 320, 322, 340, 348, 358, 368], "ζ = 1/4*": [95, 103, 118, 138, 147, 172, 174, 193, 196, 203, 215, 217, 230, 232, 236, 246, 253, 290, 308, 319, 331, 347, 359, 370], "ζ = 1/3*": [104, 111, 126, 131, 134, 174, 182, 202, 202, 203, 220, 229, 229, 233, 236, 248, 259, 264, 303, 319, 326, 346, 358, 371], "ζ = 1/2": [99, 105, 125, 140, 148, 160, 173, 189, 197, 198, 219, 224, 224, 228, 242, 252, 254, 282, 310, 319, 331, 346, 360, 370]}, "(0, 0, ζ)": {"ζ = 0": [0, 0, 0, 136, 136, 160, 160, 171, 171, 191, 191, 214, 223, 223, 236, 244, 274, 331, 331, 344, 351, 355, 355, 366], "ζ = 1/8*": [20, 27, 46, 95, 134, 154, 157, 171, 178, 185, 194, 207, 215, 228, 232, 240, 275, 329, 332, 333, 353, 354, 356, 362], "ζ = 1/4*": [-77, -42, 55, 88, 113, 137, 149, 175, 180, 182, 188, 197, 212, 218, 220, 237, 281, 313, 329, 333, 348, 350, 353, 355], "ζ = 3/8*": [-132, -111, 81, 111, 112, 121, 139, 177, 177, 180, 182, 193, 194, 207, 220, 235, 287, 298, 330, 330, 333, 344, 353, 355], "ζ = 11/24*": [-143, -136, 95, 108, 114, 121, 130, 175, 175, 178, 180, 191, 197, 201, 221, 235, 287, 297, 320, 331, 332, 342, 353, 354], "ζ = 1/2": [-141, -141, 102, 102, 114, 126, 126, 174, 174, 179, 179, 191, 198, 198, 222, 234, 286, 297, 318, 332, 332, 342, 354, 354]}}, "density_of_states": {"bin_width_cm-1": 20, "percent_of_modes": [0, 1, 1, 2, 3, 4, 5, 6, 10, 12, 7, 10, 4, 3, 2, 3, 9, 12, 3], "percent_imaginary": 4.2}, "mean_frequency_cm-1": null, "zero_point_energy_meV_per_atom": null, "vibrational_entropy_J_per_K_mol_atoms": null, "isochoric_heat_capacity_J_per_K_mol_atoms": null}, "ground_state": {"method": "r²SCAN", "program": "our DFT code", "energy_above_hull_meV_per_atom": 33, "magnetic_order": "antiferromagnetic"}, "notes_on_the_results": {"notes": ["The imaginary modes weren't calculated again with more k-points, although too few can make one where the bands are steep.", "There are imaginary modes at 2 of the 4 wavevectors that were calculated. The lowest calculated mode is 141i cm⁻¹ at A. It has 90% of its kinetic energy on Sc. So in r²SCAN the crystal would distort at 0 K, but that functional can invent such a mode in a magnetic metal. In our test it gave a stable ferromagnet (hcp Co) a mode of about 250i cm⁻¹ in two codes, where PBEsol has a real one at 266 cm⁻¹.", "The sums over the modes don't count as values, since they need every mode to be real. With every imaginary mode, which is 4.2% of all, taken as a real one of the same size, the sums over the zone give a mean frequency of 220 cm⁻¹, a zero-point energy of 40.9 meV per atom, and at 298 K an entropy of 27.4 and a heat capacity of 22.5 J/(K·mol of atoms).", "The forces are those of its calculated antiferromagnetic order at 0 K.", "The dispersion's lines are in the reciprocal axes of the conventional cell, and run from Γ up to the wave that doubles the primitive cell. A point with * is interpolated, which is least sure for the lowest branches, and can make a real mode imaginary. A mode with * that lies below the lowest calculated one may be the interpolation's own error. The moments make some equivalent directions unlike. Each line is only one of those, and its indices don't say which."]}, "run_times": {"this_property": ["Our DFT code, r²SCAN single point, 40 runs (spin-polarised): from 26 s (16 atoms, 384 k-points) to 6.2 min (32 atoms, 192 k-points) on 16 vCPUs, summing to 2.2 h.", "phonopy, phonon spectrum and thermal properties from given force constants (8 atoms): 2 s on 4 vCPUs (AMD EPYC).", "phonopy, phonon density of states from given force constants (8 atoms): 1 s on 4 vCPUs (AMD EPYC).", "phonopy, phonon dispersion from given force constants (8 atoms): 1 s on 4 vCPUs (AMD EPYC).", "Together these used 34 vCPU-hours."]}}